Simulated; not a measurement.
{"formula": "In3AlP4", "space_group": "P-43m", "property": "point defect", "of": {"defect": "Mg on Al's site"}, "method": {"name": "DD-RSH-CAM supercell at one k-point, with the atoms held where r²SCAN left them after a search in PBEsol, and corrected for its size", "program": "VASP 6.6.1, with our DFT code for the band gap and the permittivities, and pydefect 0.10.1 for the correction", "known_error": "Four deep acceptors' levels were 0.4 to 1.2 eV deeper than measured."}, "notes": ["Charges from +1 to −1 were calculated, in a supercell of 48 atoms whose images lie 10.0 Å apart. There, at one mean-value k-point, away from Γ, VASP relaxed seven defect structures with PBEsol, and then, with r²SCAN, the best at each charge that the defect held. A relaxation stops, often at its first step in the second functional, once it is predicted to gain under 4 meV more in the first or 8 meV in the second, and that gain is counted. One that runs out of steps may have up to 50 meV left. The size correction (after Kumagai and Oba) uses a static permittivity of 11.7.", "Only the nearest neighbours are listed, so longer bonds may be left out.", "A shallow level's depth isn't the hybrid's own, since the model takes its mass and permittivity from the study in r²SCAN.", "The remaining notes are on the crystal's structure and ground state.", "The gap in r²SCAN is typically 20 to 30% too narrow, by our tests."], "caution": "Some of these results are doubtful; see the notes after them.", "structure": {"cell": {"a": 5.793}, "sites": [["In", "3c", 0, 0.5, 0.5], ["Al", "1a", 0, 0, 0], ["P", "4e", 0.2386, 0.2386, 0.2386]], "relaxed_in": "r²SCAN", "starting_structure": "a calculated one from the Alexandria database"}, "values": {"host_band_gap_eV": 2.08, "stable_charges": [0, -1], "transition_levels": [{"charges": "0/-1", "above_valence_band_eV": 0.08, "below_conduction_band_eV": 2.0, "kind": "shallow acceptor"}]}, "ground_state": {"method": "r²SCAN", "program": "our DFT code", "energy_above_hull_meV_per_atom": 9, "magnetic_order": "none"}, "notes_on_the_results": {"notes": ["VASP then ran DD-RSH-CAM on two of the defect's structures and on the perfect cell, with the atoms held. Those are the states that were stable in r²SCAN or might become so, and the hybrid hasn't tested any other charge. The valence-band top is the perfect cell's highest level, moved by r²SCAN's step from its k-point to the true top, and the gap of 2.1 eV is DD-RSH-CAM's by our DFT code. DD-RSH-CAM's share of exact exchange falls from 100% at short range to 11% at long range, which is the inverse of the crystal's electronic permittivity, and is half way between at 0.4 Å.", "As the Fermi level rises through the gap, the defect's charge goes from 0 to −1. (0/−1) is shallow: no deeper state of its hole was found, and a hydrogen-like model with a calculated band mass of 0.82 free-electron masses binds it by roughly 0.081 eV. No positive state was found to be stable in the gap.", "Counting from the valence-band top, the study from r²SCAN's energies, in HSE06's gap of 2.0 eV, has (0/−1) shallow, about 0.081 eV from the valence-band top by a hydrogen-like model.", "At a charge of −1, it has 4 P at 2.51 Å, where Al had 4 P at 2.39 Å.", "In DD-RSH-CAM some of the charge is in a band at a charge of 0, so that state is left out.", "These further numbers aren't settled. A state at a charge of 0 isn't counted, since some of the charge is in a band. If it is counted, then by DD-RSH-CAM's own states, at 0 and −1, (0/−1) lies 0.02 eV inside the valence band. The energy of so spread a hole depends on the cell. At its one k-point, the perfect crystal's highest filled level lies 0.44 eV below the valence-band top, and the hole gains up to 0.20 eV by exchange with itself."]}, "run_times": {"this_property": ["Our DFT code, r²SCAN DFPT permittivity and Born charges with their ground state (8 atoms, 5×5×5 k-mesh, further k-points of its own for the field's response): 28 s on 4 vCPUs (AMD EPYC).", "Our DFT code, RPA@r²SCAN dielectric matrix at one q-point with its ground state (8 atoms, 4 k-points, 811 empty bands, 150 eV screening cutoff): 12 s on 16 vCPUs (AMD EPYC).", "Our DFT code, DD-RSH-CAM single point (8 atoms, 54 k-points): 16 s on 16 vCPUs (AMD EPYC).", "Our DFT code, DD-RSH-CAM's screened stand-in single point with band energies (8 atoms, 54 k-points, bands at 1 k-point): 23 s on 16 vCPUs (AMD EPYC).", "Our DFT code, r²SCAN single point (8 atoms, 54 k-points): 5 s on 4 vCPUs (AMD EPYC).", "Our DFT code, HSE06 single point with band energies (8 atoms, 54 k-points, bands at 1 k-point): 16 s on 16 vCPUs (AMD EPYC).", "Our DFT code, r²SCAN single point with band energies (8 atoms, 5×5×5 k-mesh, bands at 4 k-points): 6 s on 4 vCPUs (AMD EPYC).", "Our DFT code, r²SCAN DFPT Γ-point phonons, permittivity and Born charges with their ground state (8 atoms, 5×5×5 k-mesh, further k-points of its own for the field's response): 20 s on 16 vCPUs (AMD EPYC).", "pydefect, finite-size charge corrections, 7 runs: 2 to 3 s each on 4 vCPUs, summing to 18 s.", "Its runs, timed or not, include those on the perfect crystal, and the semilocal search for the defect's structures."]}}